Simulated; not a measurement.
{"formula": "Cd3BeSe4", "space_group": "P-43m", "property": "piezoelectric response", "method": {"name": "r²SCAN+rVV10, from the Berry phases and stresses of strained cells, the Born charges and the vibrations at Γ, at 0 K, with the response to a field in r²SCAN", "program": "dft", "known_error": "In our tests of r²SCAN on three crystals like wurtzite, d₃₃ was 2 to 20% from the measured one, and a soft crystal's coefficients, or those whose electrons' and atoms' parts largely cancel, can be much further off."}, "notes": ["The coefficients are the independent ones of one domain, in Voigt's notation, with x along a and y in the plane of a and b. e is for a held strain, and d for a free crystal.", "The remaining notes are on the crystal's structure and ground state.", "The gap in r²SCAN+rVV10 is typically 20 to 30% too narrow, by our tests."], "caution": "Some of these results are doubtful; see the notes after them.", "structure": {"cell": {"a": 5.855}, "sites": [["Cd", "3c", 0, 0.5, 0.5], ["Be", "1a", 0, 0, 0], ["Se", "4e", 0.2238, 0.2238, 0.2238]], "relaxed_in": "r²SCAN+rVV10", "starting_structure": "a calculated one from the Alexandria database"}, "values": {"largest_longitudinal_e_C_per_m2": 0.18, "largest_longitudinal_d_pC_per_N": 3.3, "largest_shear_d_pC_per_N": 5.7, "size_of_hydrostatic_d_pC_per_N": 0.0, "largest_longitudinal_g_mV_m_per_N": 38.6, "largest_thickness_coupling_k2_percent": 0.4, "largest_shear_thickness_coupling_k2_percent": 1.1, "largest_clamped_film_e31f_C_per_m2": 0.17, "largest_harvesting_figure_GPa": 0.3, "e_C_per_m2": {"e14": 0.16}, "d_pC_per_N": {"d14": 5.7}, "elastic_constants_GPa": {"C11": 76.7, "C12": 51.3, "C44": 27.5}}, "ground_state": {"method": "r²SCAN+rVV10", "program": "dft", "energy_above_hull_meV_per_atom": 37, "magnetic_order": "none"}, "notes_on_the_results": {"notes": ["The longitudinal e is largest in size along [111], at +0.18 C/m². Of that, −0.76 comes from the electrons with the atoms held, and +0.94 from the atoms' shifts, to which the vibration at 167 cm⁻¹ (60% Cd and 40% Se, by kinetic energy) gives +0.61.", "A plate's most nearly longitudinal thickness vibration has a coupling k² of up to 0.4%, with the plate's normal along [111]. Along it, the static permittivity with the cell held is 9.6, and the stiffness against stretching is 96 GPa. A shear thickness vibration's k² is up to 1.1%, with the normal along [110]. Its motion is along (x, y, z) = (0.00, 0.00, 1.00), with an e of 0.16 C/m² in size and a stiffness at zero field of 27.5 GPa. The static permittivity along that normal is 9.6.", "In a film that its substrate holds in the plane, the transverse coefficient e₃₁,f, which is the charge on its faces for a stretch in the plane, is up to 0.17 C/m² in size, with the film's normal along [111]. With that normal, e₃₁,f is −0.17 C/m² for any stretch in the plane. Of the −0.17, +0.70 comes from the electrons with the atoms held, and −0.87 from the atoms' shifts, to which the vibration at 167 cm⁻¹ (60% Cd and 40% Se, by kinetic energy) gives −0.57. The harvesting figure e₃₁,f²/ε is up to 0.3 GPa, with the normal along (x, y, z) = (0.57, 0.57, 0.60), where the film's relative permittivity is 9.7.", "In size, the largest longitudinal d is 3.3 pC/N, along [111]. The largest voltage coefficient g of a plate with electrodes on its faces, which is d over the free crystal's permittivity, both along its normal, is 38.6 mV m/N, along [111]. The largest shear coefficient of any cut is 5.7 pC/N in size, with the field along [001], and the shear in the plane normal to the field. The crystal isn't polar, so an equal pressure on all sides gives no polarisation.", "The electrons' and the atoms' parts largely cancel, so e and the figures that follow from it are rough."]}, "run_times": {"this_property": ["r²SCAN+rVV10 finite-difference Γ-point phonons with their ground state (8 atoms, 5×5×5 k-mesh): 35 s on 16 vCPUs (AMD EPYC).", "r²SCAN DFPT permittivity and Born charges with their ground state (8 atoms, 5×5×5 k-mesh, further k-points of its own for the field's response): 50 s on 4 vCPUs (Intel Xeon 6975P-C).", "r²SCAN+rVV10 single point with Berry-phase polarisation, 3 runs (8 atoms, 6×6×6 k-mesh): 35 to 68 s each on 4 vCPUs (AMD EPYC), summing to 2.8 min.", "Together these used 24 vCPU-minutes."]}}